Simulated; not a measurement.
{"formula": "Sb2CNH3F14", "space_group": "P2_1/m", "property": "refractive index and optical absorption", "method": {"name": "r²SCAN+rVV10 by independent particles, moved to HSE06's gap, without excitons, local fields, phonons or spin–orbit coupling", "program": "dft", "known_error": "In our tests on three crystals of molecules or rare-gas atoms the refractive index was 6 to 9% too high, partly because their relaxed cells are denser than the measured ones."}, "notes": ["If p, d or f levels of Sb form a band edge, spin–orbit coupling mixes them, which can brighten a weak or forbidden transition, though not one that parity forbids, and can shrink the spread between polarisations.", "The onsets rest on HSE06's gap, which is too narrow in such crystals, and leave out excitons, which lower a real edge and so take back much of that error, or reverse it. In our two tests, that gap lay 0.3 and 0.4 eV above the measured edge of absorption.", "The remaining notes are on the crystal's structure and ground state.", "In a crystal of molecules, the gap in r²SCAN+rVV10 was typically 35 to 45% narrower than by G₀W₀ in our tests."], "structure": {"cell": {"a": 7.408, "b": 7.47, "c": 9.414, "beta": 100.59}, "sites": [["Sb", "2e", -0.0039, 0.25, 0.3406], ["Sb", "2e", 0.2516, 0.25, 0.0194], ["C", "2e", 0.5422, 0.25, 0.614], ["N", "2e", 0.7099, 0.25, 0.7267], ["H", "2e", 0.6747, 0.25, 0.8273], ["H", "4f", 0.2136, 0.6376, 0.2852], ["F", "2e", 0.0393, 0.25, 0.1331], ["F", "2e", 0.0597, 0.25, 0.859], ["F", "2e", 0.4158, 0.25, 0.1952], ["F", "2e", 0.4367, 0.25, 0.9078], ["F", "2e", 0.5906, 0.25, 0.4858], ["F", "2e", 0.9787, 0.25, 0.5362], ["F", "4f", 0.1769, 0.5711, 0.7159], ["F", "4f", 0.1833, 0.074, 0.3689], ["F", "4f", 0.235, -0.0006, 0.0323], ["F", "4f", 0.4465, 0.105, 0.6294]], "relaxed_in": "r²SCAN+rVV10", "starting_structure": "a calculated one from the Materials Project"}, "values": {"refractive_index_at_long_wavelengths": 1.43, "electronic_permittivity": 2.04, "refractive_index_at_589_nm": 1.43, "refractive_index_at_589_nm_by_polarisation": {"perpendicular to the ab plane": 1.43, "along a": 1.43, "along b": 1.44}, "birefringence_at_long_wavelengths": 0.011, "birefringence_at_589_nm": 0.011, "abbe_number": 89, "onset_of_direct_absorption_at_1_per_μm_eV": 7.64, "onset_above_band_gap_eV": 0.42, "onset_of_direct_absorption_at_10_per_μm_eV": 7.94, "direct_absorption_at_589_nm_per_μm": 0, "efficiency_of_an_ideal_solar_cell_0.5_μm_thick_by_direct_absorption_percent": 0.0}, "ground_state": {"method": "r²SCAN+rVV10", "program": "dft", "energy_above_hull_meV_per_atom": 18, "magnetic_order": "none"}, "notes_on_the_results": {"notes": ["Every transition is moved up by 1.53 eV, which makes the least direct gap 7.26 eV, as in HSE06. The band gap in HSE06 is 7.22 eV, and without phonons nothing is absorbed between the two.", "The transition across r²SCAN+rVV10's least direct gap, at Γ, is forbidden or nearly so: its Kane energy 2|p|²/m is under 0.01 eV. The first transition at that point whose mean Kane energy is 1 eV or more lies 0.57 eV higher.", "Direct absorption that is under 1 per μm, but can still matter in a thick piece, begins at the least direct gap of 7.26 eV.", "Some polarisation reaches 1 per μm at 7.57 eV, and at 7.70 eV all of them do, a spread of 0.12 eV. The first polarisation lies along b and the last perpendicular to the bc plane, 90° apart.", "Up to 14 eV, the mean ε₂, smoothed by 0.1 eV, has peaks of 0.90 at 8.6 eV, 0.92 at 11.4 eV and 1.6 at 12.0 eV."]}, "run_times": {"this_property": ["HSE06 single point with band energies (42 atoms, 12 k-points, bands at 6 k-points): 45 s on 16 vCPUs (Intel Xeon).", "r²SCAN+rVV10 single point with independent-particle optics (42 atoms, 36 k-points, 263 bands, k·p interpolation between the k-points): 61 s on 16 vCPUs (Intel Xeon).", "r²SCAN+rVV10 single point with independent-particle optics (42 atoms, 36 k-points, 1 k-point for the optics, 81 empty bands): 36 s on 16 vCPUs (Intel Xeon).", "Together these used 38 vCPU-minutes."]}}